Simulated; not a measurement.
{"formula": "Sr2AuGaP", "space_group": "P2_1/m", "property": "plasma frequency and Fermi velocity", "method": {"name": "r²SCAN+rVV10", "program": "The DFT code and BoltzTraP2 26.3.1", "known_error": "In our tests on 28 metals, its plasma frequencies missed the measured ones by 13% in the median and were mostly too high, most of all in the magnets Fe and FeSn, at 1.7 and 2.6 times the measured."}, "notes": ["BoltzTraP2 interpolated the bands from 4499 irreducible k-points. The sums over the Fermi surface are at 300 K, without spin–orbit coupling. The plasma frequency is Drude's, unscreened. All electrons are taken to have one mean free path λ, which isn't calculated. Correlations that make electrons heavier are left out."], "values": {"plasma_frequency_eV": 2.63, "rms_fermi_velocity_1e5_m_per_s": 4.56, "resistivity_times_mean_free_path_1e-16_ohm_m2": 37.1, "lowest_plasma_frequency_eV": 1.26, "highest_plasma_frequency_eV": 3.99, "resistivity_times_mean_free_path_along_best_axis_1e-16_ohm_m2": 19.6, "resistivity_times_mean_free_path_along_worst_axis_1e-16_ohm_m2": 97.3}, "structure": {"cell": {"a": 6.375, "b": 4.7, "c": 8.999, "beta": 97.86}, "sites": [["Sr", "2e", 0.1533, 0.25, 0.3497], ["Sr", "2e", 0.2482, 0.25, 0.9209], ["Au", "2e", 0.6762, 0.25, 0.379], ["Ga", "2e", 0.4781, 0.25, 0.6343], ["P", "2e", 0.7452, 0.25, 0.8551]], "relaxed_in": "r²SCAN+rVV10", "starting_structure": "a calculated one from the Alexandria database"}, "ground_state": {"method": "r²SCAN+rVV10", "program": "dft", "energy_above_hull_meV_per_atom": 87, "magnetic_order": "none"}, "notes_on_the_results": {"notes": ["The plasma frequency is 3.99 eV along b, 1.80 at 8° from the normal to the ab plane and 1.26 at 8° from a, with a root mean square of 2.63. On their own k-mesh, these sums have 0.34 states per eV and atom at the Fermi level.", "The resistivity times λ is 19.6 × 10⁻¹⁶ Ω m² along b, 51.1 at 6° from the normal to the ab plane and 97.3 at 6° from a, with a harmonic mean of 37.1."]}, "run_times": {"this_property": ["r²SCAN+rVV10 single point with band energies, 11 runs (10 atoms, 168 k-points): from 11 s (bands at 320 k-points) to 57 s (bands at 1,499 k-points) on 16 vCPUs, summing to 4.7 min.", "BoltzTraP2, band interpolation and Boltzmann transport, 4 runs (10 atoms, 5 bands): from 3 s (87 irreducible k-points) to 9 s (1,640 irreducible k-points) on 4 vCPUs (AMD EPYC), summing to 18 s.", "BoltzTraP2, band interpolation and Boltzmann transport (10 atoms, 5 bands, 4,499 irreducible k-points): 75 s on 32 vCPUs (AMD EPYC).", "Together these used 1.9 vCPU-hours."]}}